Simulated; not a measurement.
{"material": "Tm on AlSb(001)", "family": "semiconductors under one contact", "design": {"semiconductor": "AlSb", "face": "(001)", "contact": "Tm"}, "name": "Tm on AlSb(001)", "semiconductor": "AlSb", "semiconductor_face": "(001)", "contact": "Tm", "contact_structure": "hcp", "contact_space_group": "P6_3/mmc", "spin": "none, so any magnetic order is left out", "terminating_element": null, "segregated_element": null, "method": "Periodic cells of alternating semiconductor and contact, each with two interfaces and its own orientation of the contact, which takes the strain. The learned potential PET-MAD chose each cell's endings and arrangement. Our DFT code then relaxed all but the semiconductor's middle in r²SCAN (PAW, 480 eV). A barrier joins r²SCAN's Fermi level to the bulk's HSE06 band edges through the electrostatic potential in that middle, with spin–orbit coupling in the valence edge. It and the interface energy are means of the cell's two interfaces. The interface energy is against the bulk semiconductor and the strained contact, whose strain energy is the learned potential's, at the chemical potentials given, and against the pure element for any added atoms. A relaxation has settled once its forces are under 0.12 eV/Å and the next step promises under 0.03 eV, or once they are under 0.35 eV/Å and two steps have gained under 0.03 eV.", "check_against_measurements": {"summary": "The calculated electron barriers were compared with 84 published values, for cleanly laid metals and a few silicides on 16 semiconductors, and their difference between two semiconductors under one contact was 0.42 eV off (root mean square), or 0.38 eV without two partly finished cases. Diamond, SiC, GaN and ZnO were then set aside, as their barriers had been 0.6 to 1.2 eV off in separate checks of changing the contact, and on the other eleven it was 0.30 eV off, against 0.58 eV for predicting none, with barriers that were 0.16 eV too low on average, and nearly 0.4 eV on ZnS, ZnTe and CdTe. The difference between two contacts on one III–V crystal was worse than predicting none, and so was that between two nitrides or other such compounds on Si or Ge. On Ge, counting a later comparison, six of the seven contacts that were calculated under 0.35 eV measure 0.49 to 0.60. The ordered alloys, InAs, GaSb, AlSb, AlP, BP, BAs, BeTe, CdSe, the polar faces of CdS, compound contacts on any of these but Si and Ge, hole barriers, interface energies and the effect of changing the face are unchecked.", "properties": {"electron barrier": {"bar": "missed, with an error in a change of 0.42 eV, against a bar of 0.40 and 1.50 for predicting no change, once two partly finished cases are counted", "least_change_taken_as_resolved": "0.45 eV"}}, "failed": {"a barrier's change between two contacts on one III–V crystal": "an error in a change of 0.22 eV, against a bar of 0.40 and 0.17 for predicting no change", "a barrier's change between two nitrides or other such compounds on Si or Ge": "an error in a change of 0.36 eV, against a bar of 0.40 and 0.26 for predicting no change"}}, "known_limit": "Where our DFT code holds a lanthanide's 4f shell in the core, it uses pslibrary's PAW files with an added f projector. That projector was set by agreement with VASP, so a repeat in VASP isn't wholly independent.", "notes": ["the 4f electrons of Tm are held in the core, as for a trivalent atom", "every interface is clean and at 0 K; the search lets the outer 3 to 4 Å of each crystal mix, which for a reactive metal can take up most or all of the contact, as that may be only 11 Å thick", "the search is short and can miss the lowest arrangement, and the barriers have no image lowering or band bending", "the k-mesh is shifted to leave out the zone's centre, so states at a band's very edge aren't sampled; a negative barrier means that the Fermi level lies in the band, and its size is rough", "VASP supplied the band edges' small steps from the k-mesh to the true extrema, and the spin–orbit shift", "the learned potential was given Y in place of Tm"], "caution": "Some of these results are doubtful; see the notes after them.", "electron_barrier_eV": 0.6, "hole_barrier_eV": 0.97, "hse06_band_gap_eV": 1.57, "interface_energy_J_per_m2": -1.73, "values_are": "means over the cells", "cells_without_a_result": 0, "barrier_standard_error_eV": 0.15, "barrier_standard_error_is": "from these cells' scatter", "chemical_potentials_against_the_elements_eV": {"Al": -0.27, "Sb": -0.27, "Tm": 0.0}, "cells": [{"contact_face": "(0001)", "contact_strains_percent": [0.2, -3.5], "area_angstrom2": 95.5, "formula": "Al36Sb39Tm46", "electron_barrier_eV": 0.45, "hole_barrier_eV": 1.12, "interface_energy_J_per_m2": -1.75, "depth_of_the_deepest_atom_whose_bonding_differs_from_the_bulks_angstrom": 4.6, "k_mesh": [4, 2, 1], "largest_force_eV_per_angstrom": 0.05, "relaxation_settled": true, "thickest_mixed_layer_angstrom": 3.1, "contact_atoms": 46, "contact_atoms_over_3.6_angstrom_from_the_semiconductors": 9, "structure_from_the_learned_potential": {"lattice_angstrom": [[4.37, 4.37, 0.0], [-13.11, 8.74, 0.0], [2.147, -2.055, 37.28]], "species": ["Tm", "Tm", "Tm", "Tm", "Tm", "Tm", "Tm", "Tm", "Tm", "Sb", "Sb", "Sb", "Sb", "Sb", "Tm", "Tm", "Tm", "Tm", "Tm", "Tm", "Tm", "Tm", "Tm", "Al", "Al", "Al", "Al", "Al", "Sb", "Sb", "Sb", "Sb", "Sb", "Al", "Al", "Al", "Al", "Al", "Sb", "Sb", "Sb", "Sb", "Sb", "Al", "Al", "Al", "Al", "Al", "Sb", "Sb", "Sb", "Sb", "Sb", "Al", "Al", "Al", "Al", "Al", "Sb", "Sb", "Sb", "Sb", "Sb", "Al", "Al", "Al", "Al", "Al", "Sb", "Sb", "Sb", "Sb", "Sb", "Al", "Al", "Al", "Al", "Al", "Sb", "Sb", "Sb", "Sb", "Sb", "Al", "Al", "Al", "Al", "Al", "Tm", "Tm", "Tm", "Tm", "Tm", "Tm", "Tm", "Tm", "Tm", "Tm", "Sb", "Sb", "Sb", "Sb", "Al", "Tm", "Tm", "Tm", "Tm", "Tm", "Tm", "Tm", "Tm", "Tm", "Tm", "Tm", "Tm", "Tm", "Tm", "Tm", "Tm", "Tm", "Tm"], "cartesian_positions_angstrom": [[0.693, 1.415, -15.015], [-9.883, 7.619, -15.065], [-1.721, 3.956, -14.92], [-4.218, 6.229, -14.88], [-7.381, 5.014, -14.994], [-8.856, 10.987, -14.854], [-0.423, 7.021, -14.907], [-6.546, 8.628, -14.83], [1.887, 4.594, -14.891], [-2.266, 6.534, -12.438], [-6.694, 10.82, -12.389], [-6.621, 6.538, -12.37], [-2.227, 2.181, -12.425], [2.194, 2.251, -12.376], [-13.096, 8.766, -11.728], [-8.862, 8.675, -11.716], [-4.48, 8.694, -11.704], [-0.032, 4.389, -11.701], [-4.431, 4.349, -11.683], [-2.296, 6.627, -9.288], [-2.199, 2.114, -9.294], [-6.682, 6.281, -9.259], [2.281, 2.327, -9.259], [-0.073, 4.375, -8.765], [-12.891, 8.783, -8.763], [-4.376, 4.316, -8.743], [-8.2, 8.873, -8.718], [-4.922, 8.783, -8.654], [-0.002, 2.208, -6.986], [-8.764, 6.625, -6.998], [-8.689, 10.993, -6.987], [-0.01, 6.526, -6.979], [-4.394, 6.518, -6.977], [-6.555, 10.925, -5.408], [-2.185, 6.555, -5.408], [-6.555, 6.555, -5.408], [2.185, 2.185, -5.408], [-2.185, 2.185, -5.408], [-10.925, 8.74, -3.863], [-6.555, 4.37, -3.863], [-6.555, 8.74, -3.863], [2.185, 4.37, -3.863], [-2.185, 4.37, -3.863], [-4.37, 8.74, -2.318], [0.0, 4.37, -2.318], [-4.37, 4.37, -2.318], [-8.74, 8.74, -2.318], [-8.74, 13.11, -2.318], [-8.74, 6.555, -0.772], [0.0, 6.555, -0.772], [-4.37, 6.555, -0.772], [-8.74, 10.925, -0.772], [0.0, 2.185, -0.772], [-2.185, 6.555, 0.772], [2.185, 2.185, 0.772], [-2.185, 2.185, 0.772], [-6.555, 6.555, 0.772], [-6.555, 10.925, 0.772], [-6.555, 4.37, 2.318], [2.185, 4.37, 2.318], [-2.185, 4.37, 2.318], [-6.555, 8.74, 2.318], [-10.925, 8.74, 2.318], [0.0, 4.37, 3.863], [-8.74, 8.74, 3.863], [-8.74, 13.11, 3.863], [-4.37, 4.37, 3.863], [-4.37, 8.74, 3.863], [0.0, 6.555, 5.408], [-8.74, 10.925, 5.408], [0.0, 2.185, 5.408], [-4.37, 6.555, 5.408], [-8.74, 6.555, 5.408], [2.184, 2.189, 6.917], [-6.555, 6.556, 6.918], [-6.555, 10.937, 6.923], [-2.186, 2.173, 6.925], [-2.186, 6.55, 6.921], [-6.55, 4.369, 8.498], [-6.541, 8.745, 8.497], [2.179, 4.357, 8.512], [-10.916, 8.757, 8.504], [-2.181, 4.362, 8.503], [-0.001, 0.005, 10.269], [-8.73, 8.761, 10.275], [-0.009, 4.357, 10.294], [-4.363, 8.749, 10.292], [-4.373, 4.368, 10.289], [-2.181, 6.552, 10.822], [-6.555, 6.563, 10.821], [-2.2, 2.176, 10.845], [-6.541, 10.938, 10.825], [-10.925, 10.927, 10.922], [-4.353, 8.756, 13.244], [-4.385, 4.372, 13.237], [4.352, 4.372, 13.259], [-8.773, 8.78, 13.244], [0.044, 4.311, 13.268], [-2.209, 6.498, 13.924], [-6.526, 6.623, 13.93], [-2.182, 2.217, 13.978], [-6.586, 10.9, 13.94], [-10.921, 10.907, 14.034], [-4.342, 6.534, 16.387], [-2.0, 4.214, 16.411], [0.357, 1.803, 16.415], [-9.03, 11.265, 16.377], [-6.696, 8.892, 16.397], [-10.286, 8.195, 16.474], [1.614, 4.852, 16.492], [-7.779, 5.57, 16.596], [-0.823, 7.414, 16.564], [-10.659, 10.086, 19.408], [-7.164, 10.9, 19.362], [0.015, 3.743, 19.439], [3.586, 4.585, 19.418], [-2.418, 6.096, 19.39], [-3.242, 2.61, 19.404], [-4.819, 8.463, 19.432], [-5.731, 5.065, 19.414], [-8.232, 7.592, 19.402]]}, "structure_relaxed_in_r2scan": {"lattice_angstrom": [[4.37, 4.37, 0.0], [-13.11, 8.74, 0.0], [2.13, -2.075, 36.706]], "species": ["Tm", "Tm", "Tm", "Tm", "Tm", "Tm", "Tm", "Tm", "Tm", "Sb", "Sb", "Sb", "Sb", "Sb", "Tm", "Tm", "Tm", "Tm", "Tm", "Tm", "Tm", "Tm", "Tm", "Al", "Al", "Al", "Al", "Al", "Sb", "Sb", "Sb", "Sb", "Sb", "Al", "Al", "Al", "Al", "Al", "Sb", "Sb", "Sb", "Sb", "Sb", "Al", "Al", "Al", "Al", "Al", "Sb", "Sb", "Sb", "Sb", "Sb", "Al", "Al", "Al", "Al", "Al", "Sb", "Sb", "Sb", "Sb", "Sb", "Al", "Al", "Al", "Al", "Al", "Sb", "Sb", "Sb", "Sb", "Sb", "Al", "Al", "Al", "Al", "Al", "Sb", "Sb", "Sb", "Sb", "Sb", "Al", "Al", "Al", "Al", "Al", "Tm", "Tm", "Tm", "Tm", "Tm", "Tm", "Tm", "Tm", "Tm", "Tm", "Sb", "Sb", "Sb", "Sb", "Al", "Tm", "Tm", "Tm", "Tm", "Tm", "Tm", "Tm", "Tm", "Tm", "Tm", "Tm", "Tm", "Tm", "Tm", "Tm", "Tm", "Tm", "Tm"], "cartesian_positions_angstrom": [[0.721, 1.418, -14.89], [-9.849, 7.61, -14.85], [-1.726, 3.925, -14.724], [-4.223, 6.216, -14.715], [-7.393, 5.003, -14.87], [-8.832, 10.982, -14.667], [-0.44, 7.009, -14.722], [-6.543, 8.627, -14.651], [1.922, 4.616, -14.708], [-2.279, 6.485, -12.325], [-6.696, 10.812, -12.204], [-6.664, 6.538, -12.281], [-2.318, 2.192, -12.301], [2.206, 2.302, -12.294], [-13.077, 8.834, -11.677], [-8.904, 8.671, -11.644], [-4.468, 8.664, -11.646], [-0.062, 4.344, -11.613], [-4.494, 4.369, -11.607], [-2.323, 6.649, -9.281], [-2.203, 2.077, -9.275], [-6.658, 6.223, -9.233], [2.215, 2.43, -9.248], [-0.12, 4.393, -8.74], [-12.793, 8.785, -8.79], [-4.349, 4.295, -8.733], [-8.086, 8.878, -8.725], [-4.951, 8.773, -8.64], [-0.009, 2.189, -6.982], [-8.761, 6.615, -7.008], [-8.682, 10.986, -7.02], [-0.012, 6.533, -6.944], [-4.379, 6.527, -6.966], [-6.555, 10.925, -5.408], [-2.185, 6.555, -5.408], [-6.555, 6.555, -5.408], [2.185, 2.185, -5.408], [-2.185, 2.185, -5.408], [-10.925, 8.74, -3.863], [-6.555, 4.37, -3.863], [-6.555, 8.74, -3.863], [2.185, 4.37, -3.863], [-2.185, 4.37, -3.863], [-4.37, 8.74, -2.318], [0.0, 4.37, -2.318], [-4.37, 4.37, -2.318], [-8.74, 8.74, -2.318], [-8.74, 13.11, -2.318], [-8.74, 6.555, -0.772], [0.0, 6.555, -0.772], [-4.37, 6.555, -0.772], [-8.74, 10.925, -0.772], [0.0, 2.185, -0.772], [-2.185, 6.555, 0.772], [2.185, 2.185, 0.772], [-2.185, 2.185, 0.772], [-6.555, 6.555, 0.772], [-6.555, 10.925, 0.772], [-6.555, 4.37, 2.318], [2.185, 4.37, 2.318], [-2.185, 4.37, 2.318], [-6.555, 8.74, 2.318], [-10.925, 8.74, 2.318], [0.0, 4.37, 3.863], [-8.74, 8.74, 3.863], [-8.74, 13.11, 3.863], [-4.37, 4.37, 3.863], [-4.37, 8.74, 3.863], [0.0, 6.555, 5.408], [-8.74, 10.925, 5.408], [0.0, 2.185, 5.408], [-4.37, 6.555, 5.408], [-8.74, 6.555, 5.408], [2.184, 2.186, 6.947], [-6.555, 6.557, 6.943], [-6.556, 10.936, 6.95], [-2.187, 2.169, 6.955], [-2.186, 6.545, 6.945], [-6.561, 4.367, 8.519], [-6.555, 8.742, 8.521], [2.162, 4.354, 8.541], [-10.929, 8.754, 8.528], [-2.191, 4.36, 8.531], [-0.014, -0.022, 10.288], [-8.737, 8.788, 10.319], [-0.022, 4.321, 10.349], [-4.376, 8.716, 10.323], [-4.376, 4.382, 10.318], [-2.175, 6.549, 10.893], [-6.582, 6.555, 10.899], [-2.222, 2.15, 10.933], [-6.533, 10.944, 10.903], [-10.947, 10.909, 11.044], [-4.332, 8.762, 13.217], [-4.442, 4.364, 13.214], [4.332, 4.361, 13.244], [-8.779, 8.78, 13.24], [0.019, 4.275, 13.274], [-2.233, 6.453, 13.908], [-6.522, 6.643, 13.92], [-2.269, 2.192, 13.992], [-6.564, 10.882, 13.932], [-10.946, 10.878, 14.02], [-4.332, 6.527, 16.285], [-1.996, 4.207, 16.316], [0.308, 1.764, 16.319], [-9.012, 11.248, 16.238], [-6.692, 8.87, 16.296], [-10.273, 8.183, 16.401], [1.592, 4.759, 16.437], [-7.758, 5.543, 16.511], [-0.781, 7.376, 16.429], [-10.59, 10.195, 19.146], [-7.082, 10.919, 19.106], [0.049, 3.804, 19.251], [3.706, 4.627, 19.228], [-2.368, 6.158, 19.111], [-3.15, 2.645, 19.146], [-4.748, 8.508, 19.202], [-5.646, 5.112, 19.169], [-8.144, 7.642, 19.164]]}}, {"contact_face": "(0001)", "contact_strains_percent": [4.2, 0.2], "area_angstrom2": 57.3, "formula": "Al24Sb30Tm22", "electron_barrier_eV": 0.75, "hole_barrier_eV": 0.82, "interface_energy_J_per_m2": -1.71, "rough_electron_barriers_at_the_semiconductors_upper_and_lower_faces_from_the_field_in_its_middle_eV": [0.6, 0.91], "k_mesh": [4, 4, 1], "largest_force_eV_per_angstrom": 0.102, "relaxation_settled": true, "thickest_mixed_layer_angstrom": 7.0, "contact_atoms": 22, "contact_atoms_over_3.6_angstrom_from_the_semiconductors": 1, "structure_from_the_learned_potential": {"lattice_angstrom": [[4.37, 4.37, 0.0], [-8.74, 4.37, 0.0], [4.599, -0.242, 38.953]], "species": ["Sb", "Tm", "Tm", "Tm", "Tm", "Tm", "Sb", "Sb", "Al", "Tm", "Tm", "Al", "Sb", "Tm", "Al", "Tm", "Sb", "Sb", "Sb", "Al", "Al", "Al", "Sb", "Sb", "Sb", "Al", "Al", "Al", "Sb", "Sb", "Sb", "Al", "Al", "Al", "Sb", "Sb", "Sb", "Al", "Al", "Al", "Sb", "Sb", "Sb", "Al", "Al", "Al", "Sb", "Sb", "Sb", "Al", "Al", "Al", "Sb", "Sb", "Sb", "Al", "Al", "Al", "Tm", "Sb", "Tm", "Tm", "Sb", "Sb", "Tm", "Sb", "Tm", "Tm", "Tm", "Tm", "Sb", "Tm", "Tm", "Tm", "Tm", "Tm"], "cartesian_positions_angstrom": [[2.085, 2.336, -18.092], [-4.076, 8.393, -17.352], [-5.05, 4.237, -16.969], [-2.74, 1.47, -16.975], [-1.977, 5.488, -16.738], [0.915, 2.867, -15.285], [-0.208, 6.422, -14.414], [-4.531, 6.209, -14.741], [3.448, 4.662, -14.73], [-6.851, 3.849, -13.515], [-2.379, 4.201, -13.257], [1.631, 5.192, -12.897], [-0.118, 1.803, -12.589], [-5.841, 6.982, -12.061], [-3.15, 6.563, -10.977], [-0.077, 6.608, -10.89], [-6.409, 4.591, -10.16], [-2.095, 4.228, -10.087], [2.08, 4.578, -9.964], [-8.704, 4.34, -8.666], [-4.296, 4.446, -8.481], [0.026, 4.248, -8.362], [-4.359, 6.615, -6.973], [0.007, 2.056, -6.932], [-4.39, 2.185, -6.972], [-2.185, 2.185, -5.408], [-2.185, 6.555, -5.408], [2.185, 2.185, -5.408], [-2.185, 4.37, -3.863], [-6.555, 4.37, -3.863], [2.185, 4.37, -3.863], [-8.74, 4.37, -2.318], [0.0, 4.37, -2.318], [-4.37, 4.37, -2.318], [0.0, 2.185, -0.772], [-4.37, 2.185, -0.772], [-4.37, 6.555, -0.772], [-2.185, 6.555, 0.772], [-6.555, 6.555, 0.772], [-2.185, 2.185, 0.772], [-6.555, 4.37, 2.318], [2.185, 4.37, 2.318], [-2.185, 4.37, 2.318], [0.0, 4.37, 3.863], [-4.37, 4.37, 3.863], [0.0, 0.0, 3.863], [-4.37, 2.185, 5.408], [-4.37, 6.555, 5.408], [0.0, 2.185, 5.408], [-6.539, 6.582, 6.978], [-2.2, 2.178, 6.892], [-2.192, 6.528, 6.955], [2.236, 4.464, 8.484], [-6.504, 4.35, 8.504], [-2.087, 4.274, 8.579], [0.077, 0.427, 10.121], [-4.327, 4.177, 10.245], [0.139, 3.821, 10.211], [-2.079, 6.471, 10.83], [-5.107, 6.667, 11.063], [-2.525, 1.835, 11.32], [0.885, 2.306, 12.78], [-1.646, 4.316, 13.099], [-6.495, 3.819, 13.408], [-4.268, 5.845, 13.859], [2.858, 4.585, 13.815], [-1.548, 2.646, 15.7], [-0.683, 6.281, 15.408], [-7.843, 4.621, 15.968], [1.746, 3.629, 16.48], [-4.506, 6.179, 16.868], [0.012, 2.074, 19.075], [-4.904, 7.398, 19.738], [-2.334, 4.69, 18.401], [0.867, 5.765, 19.034], [-5.846, 4.094, 18.652]]}, "structure_relaxed_in_r2scan": {"lattice_angstrom": [[4.37, 4.37, 0.0], [-8.74, 4.37, 0.0], [4.614, -0.093, 38.351]], "species": ["Sb", "Tm", "Tm", "Tm", "Tm", "Tm", "Sb", "Sb", "Al", "Tm", "Tm", "Al", "Sb", "Tm", "Al", "Tm", "Sb", "Sb", "Sb", "Al", "Al", "Al", "Sb", "Sb", "Sb", "Al", "Al", "Al", "Sb", "Sb", "Sb", "Al", "Al", "Al", "Sb", "Sb", "Sb", "Al", "Al", "Al", "Sb", "Sb", "Sb", "Al", "Al", "Al", "Sb", "Sb", "Sb", "Al", "Al", "Al", "Sb", "Sb", "Sb", "Al", "Al", "Al", "Tm", "Sb", "Tm", "Tm", "Sb", "Sb", "Tm", "Sb", "Tm", "Tm", "Tm", "Tm", "Sb", "Tm", "Tm", "Tm", "Tm", "Tm"], "cartesian_positions_angstrom": [[2.15, 2.389, -17.99], [-4.074, 8.369, -17.148], [-4.916, 4.359, -16.867], [-2.874, 1.257, -16.767], [-1.894, 5.761, -16.425], [1.023, 2.49, -15.284], [-0.067, 6.96, -14.214], [-4.51, 6.24, -14.541], [3.345, 4.582, -14.559], [-6.936, 3.973, -13.374], [-2.093, 4.48, -13.186], [1.036, 4.729, -13.235], [-0.244, 1.903, -12.577], [-5.958, 7.093, -11.867], [-3.19, 6.63, -10.936], [-0.014, 6.613, -11.008], [-6.274, 4.597, -10.184], [-2.113, 4.288, -10.099], [2.1, 4.75, -9.896], [-8.656, 4.262, -8.745], [-4.249, 4.42, -8.451], [0.051, 4.238, -8.371], [-4.352, 6.598, -6.956], [0.016, 2.011, -6.954], [-4.395, 2.162, -6.954], [-2.185, 2.185, -5.408], [-2.185, 6.555, -5.408], [2.185, 2.185, -5.408], [-2.185, 4.37, -3.863], [-6.555, 4.37, -3.863], [2.185, 4.37, -3.863], [-8.74, 4.37, -2.318], [0.0, 4.37, -2.318], [-4.37, 4.37, -2.318], [0.0, 2.185, -0.772], [-4.37, 2.185, -0.772], [-4.37, 6.555, -0.772], [-2.185, 6.555, 0.772], [-6.555, 6.555, 0.772], [-2.185, 2.185, 0.772], [-6.555, 4.37, 2.318], [2.185, 4.37, 2.318], [-2.185, 4.37, 2.318], [0.0, 4.37, 3.863], [-4.37, 4.37, 3.863], [0.0, 0.0, 3.863], [-4.37, 2.185, 5.408], [-4.37, 6.555, 5.408], [0.0, 2.185, 5.408], [-6.542, 6.547, 6.995], [-2.192, 2.139, 6.936], [-2.196, 6.523, 6.937], [2.248, 4.399, 8.54], [-6.568, 4.289, 8.5], [-2.106, 4.312, 8.553], [0.113, 0.277, 10.278], [-4.379, 4.089, 10.13], [0.083, 3.993, 10.253], [-2.067, 6.353, 11.015], [-5.065, 6.517, 11.165], [-2.387, 1.932, 11.152], [0.85, 2.324, 12.682], [-1.914, 4.184, 13.161], [-6.452, 3.862, 13.372], [-4.304, 5.965, 14.003], [2.663, 4.658, 13.72], [-1.509, 2.63, 15.679], [-0.487, 6.185, 15.059], [-7.95, 4.773, 15.732], [1.798, 3.637, 16.421], [-4.289, 6.52, 16.897], [-0.076, 2.143, 18.821], [-4.991, 7.592, 19.672], [-2.168, 4.792, 18.072], [0.942, 5.968, 18.689], [-5.814, 4.307, 18.27]]}}], "notes_on_the_results": {"notes": ["in cell 2 the two interfaces together are rich in the semiconductor's anions, as the search could choose among a face's endings and add atoms; a real contact with fewer to draw on could have another barrier", "the chemical potentials given are in the middle of the range that the two crystals allow; the search could add or remove atoms at those, as if from a reservoir, and the interface energy includes what that gained; had the two crystals been their only source, with pure elements left over, the same cells would give about −1.6 J/m², or less if those elements reacted in turn", "in all of its cells the two crystals have mixed, so the interface isn't abrupt: the barrier there is that of the mixed layer found, and not of the contact's own crystal and face, and the interface energy includes the heat of that reaction, as far as this thin cell and short search let it go", "the learned potential has this contact's own cell up to 4% from r²SCAN's, so its choice of cells, and the strain energy that the interface energy rests on, are less sure"]}, "run_times": ["structure search with the learned potential PET-MAD, 2 runs (76 to 121 atoms): 501 to 753 s each on 16 vCPUs (AMD EPYC).", "r²SCAN relaxation in our DFT code, 2 runs (76 to 121 atoms): 147 to 194 s each on 16 vCPUs (AMD EPYC).", "r²SCAN single point in our DFT code (121 atoms): 548 s on 16 vCPUs (AMD EPYC).", "r²SCAN single point in our DFT code (76 atoms): 104 s on 16 vCPUs (AMD EPYC)."]}